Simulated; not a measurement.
{"formula": "Hf3InP", "space_group": "Cmcm", "property": "electric field gradients and quadrupole couplings", "method": {"name": "r²SCAN", "program": "dft", "known_error": "In our tests on 74 crystals, 83 quadrupole couplings of various elements lay typically 10% from the measured ones, and within 25% four times in five, though small ones can be far off."}, "notes": ["The gradients are for atoms at rest. Vzz is the tensor's principal value of largest size. A coupling is the size of eQVzz/h, for the isotope's tabulated quadrupole moment Q (Stone, IAEA, INDC(NDS)-0833, 2021). A site's number counts its element's sites in the structure's order.", "Spin–orbit coupling is left out, which can move the gradients at and beside Hf and In. In our tests it moved some heavy elements' by next to nothing, and Bi's in Bi₂Se₃ by over half."], "caution": "Some of these results are doubtful; see the notes after them.", "structure": {"cell": {"a": 3.605, "b": 11.806, "c": 9.734}, "sites": [["Hf", "4c", 0, 0.0402, 0.25], ["Hf", "8f", 0, 0.359, 0.0511], ["In", "4c", 0, 0.7419, 0.25], ["P", "4a", 0, 0, 0]], "relaxed_in": "r²SCAN", "starting_structure": "a calculated one from the Open Quantum Materials Database"}, "values": {"sites": {"Hf1": {"Vzz_1e21_V_per_m2": 19.7, "asymmetry": 0.92, "isotope": "177Hf", "quadrupole_coupling_size_MHz": 1607, "highest_NQR_line_MHz": 313}, "Hf2": {"Vzz_1e21_V_per_m2": 12.0, "asymmetry": 0.02, "isotope": "177Hf", "quadrupole_coupling_size_MHz": 976, "highest_NQR_line_MHz": 209}, "In": {"Vzz_1e21_V_per_m2": 8.94, "asymmetry": 0.46, "Vzz_axis": "along a", "isotope": "115In", "quadrupole_coupling_size_MHz": 167, "highest_NQR_line_MHz": 27.4}, "P": {"Vzz_1e21_V_per_m2": -0.56, "asymmetry": 0.31}}}, "ground_state": {"method": "r²SCAN", "program": "dft", "energy_above_hull_meV_per_atom": 90, "magnetic_order": "none"}, "notes_on_the_results": {"notes": ["By Löwdin's projections, In's p orbital along the axis of Vzz holds 0.77 electrons, and the two across it 0.94 each on average. These counts move charge from anions to cations, so they compare only between sites with like neighbours, and to about 0.03 electron. In our tests an imbalance of under 0.2 electron followed the gradient poorly.", "At Hf1, Hf2 and P, a coarser mesh of k-points may change the gradient by up to a quarter, or by 0.04 × 10²¹ V/m² where it is small.", "Where the asymmetry is near 1, Vzz's sign and axis say little."]}, "run_times": {"this_property": ["r²SCAN single point with electric field gradients, 2 runs (10 atoms): 32 s (960 k-points) and 71 s (1,920 k-points) on 16 vCPUs (Intel Xeon).", "r²SCAN single point (10 atoms, 432 k-points): 85 s on 4 vCPUs (Intel Xeon).", "Together these used 33 vCPU-minutes."]}}